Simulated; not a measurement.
{"formula": "CsBaPuBr6", "space_group": "P-31c", "property": "relaxed structure and formation energy", "method": {"name": "r²SCAN+U (U = 1 eV on Pu)", "program": "dft", "known_error": "On 18 oxides and halides of Np and Pu in our tests, each left out of the fit of its elements' energies, it missed measured formation enthalpies by 0.04 eV per atom on average, but, partly against estimated enthalpies, it put some halides 0.05 to 0.27 too low."}, "notes": ["A learned potential took the relaxation's first steps, and DFT finished it. No distortion of lower symmetry was looked for, except any that an order of spins or orbitals brings, so the crystal may be unstable against one.", "The values with spin–orbit coupling rest on a further run, with no atom moved and the spins started along c. All the others leave it out.", "The hull is built from a list of measured and predicted phases of these elements, in the same method. Most of those were relaxed by a learned potential and then loosely by DFT, which in a few left the potential's cell as it was.", "The energies of the metals with a U, and of O₂, F₂ and Cl₂, each have a shift that is fitted to measured formation enthalpies.", "The density takes Pu's mass number as 244.", "The formation energy is relative to bcc Cs, bcc Ba, Pu's fitted energy and solid Br₂.", "Our list of phases has no other structure of this formula, so none was compared.", "The moments on plutonium are the spins alone, without the orbital moment, which opposes the spin and is usually as large or larger. The real moments on plutonium, and their order, may be quite different, or they may vanish. With five 5f electrons plutonium's real moment is about 1 μB at most, and with six it is zero, so a larger spin here doesn't mean a larger real moment.", "Plutonium has no stable isotope, so this crystal is radioactive.", "The formation energy isn't corrected for spin–orbit coupling.", "In our tests on NpO₂ and PuO₂, the gap in r²SCAN+U was 0.9 to 1.4 eV too narrow (against the measured gaps in McCleskey et al., J. Appl. Phys. 113, 013515, 2013).", "With spin–orbit coupling a gap in r²SCAN+U is usually too narrow, so it needn't be nearer the real one than the gap without.", "r²SCAN+U can choose the wrong magnetic order, or give one to a crystal that really has none."], "caution": "Some of these results are doubtful; see the notes after them.", "structure": {"cell": {"a": 8.125, "c": 14.764}, "sites": [["Cs", "2b", 0, 0, 0], ["Ba", "2c", "1/3", "2/3", 0.25], ["Pu", "2d", "2/3", "1/3", 0.25], ["Br", "12i", 0.0305, 0.3881, 0.6372]], "relaxed_in": "r²SCAN+U (U = 1 eV on Pu)", "before_relaxation": {"source": "a calculated one from the Alexandria database", "space_group": "P-31c", "cell": {"a": 8.172, "c": 15.04}, "sites": [["Cs", "2b", 0, 0, 0], ["Ba", "2c", "1/3", "2/3", 0.25], ["Pu", "2d", "2/3", "1/3", 0.25], ["Br", "12i", 0.0324, 0.3879, 0.6399]]}}, "values": {"formation_energy_eV_per_atom": -2.171, "energy_above_hull_meV_per_atom": 50, "band_gap_eV": 2.02, "gap_is_direct": true, "least_direct_gap_eV": 2.02, "density_g_per_cm3": 3.91, "volume_Å3_per_atom": 46.89, "magnetic_order": "ferromagnetic", "kind_of_order_is_decided_in_this_method": false, "net_moment_μB_per_formula_unit": 5.0, "band_gap_with_spin_orbit_eV": 1.86, "dimensions_of_bonding": 3, "is_polar": false, "nearest_neighbours_Å": {"Pu–Br": 2.89, "Ba–Br": 3.22, "Cs–Br": 3.65}, "neighbours": {"Cs": "6 Br at 3.65 Å [CsBr₆ octahedron]", "Ba": "6 Br at 3.22 Å [BaBr₆ octahedron, angles 75 to 96°]", "Pu": "6 Br at 2.89 Å [PuBr₆ octahedron, angles 85 to 95°]", "Br": "1 Pu at 2.89 Å, 1 Ba at 3.22 Å and 1 Cs at 3.65 Å"}, "lowest_mixture_of_other_formulas": [{"formula": "CsPu2Br7", "space_group": "Pnma", "share_of_atoms": 0.444, "formation_energy_eV_per_atom": -2.049, "structure_is_by_analogy": true}, {"formula": "BaBr2", "space_group": "Pnma", "share_of_atoms": 0.333, "formation_energy_eV_per_atom": -2.547, "structure_is_from": "the Materials Project"}, {"formula": "Cs3PuBr6", "space_group": "P2_1/c", "share_of_atoms": 0.222, "formation_energy_eV_per_atom": -2.081, "structure_is_by_analogy": true}], "energy_above_that_mixture_meV_per_atom": 50}, "notes_on_the_results": {"notes": ["Through its 6 Br, Ba shares edges with 3 Pu. Through its 6 Br, Pu shares edges with 3 Ba. That count leaves out Cs.", "The magnetic order is undecided, since the lowest states are too close to rank with confidence. The spins lie 8.1 Å or more apart and hardly couple, so they would be paramagnetic at all but the lowest temperatures.", "An order of the f orbitals strains the crystal by up to 0.3% and shifts atoms by up to 0.03 Å, which is averaged out in the structure that is given.", "Occupations of the f shells' natural orbitals, out of 1 for each spin, with U = 1 eV on Pu: Pu, majority 1.00 × 2, 0.99 × 3, 0.07 × 2 and minority 0.04 × 2, 0.03, 0.01 × 3, 0.00. These 5f orbitals are found without spin–orbit coupling, which would mix them, so the real states are combinations of them.", "The electrons with a U may settle in several states, and this is the lowest that a search found in this cell. The orbitals with a U have less symmetry than the starting structure, and the atoms were free to follow.", "The band gap is direct, at M. Both edges of the gap belong to the majority spin. The valence bands are as high at L, to within 0.01 eV."]}, "run_times": {"relaxation_and_ground_state": ["The learned potential PET-OMat, first guess at the structure, which DFT may not use (18 atoms): 7 s on 4 vCPUs (AMD EPYC).", "r²SCAN+U single point, 12 runs (18 atoms, spin-polarised): from 70 s (8 k-points, light settings) to 18 min (12 k-points) on 4 vCPUs (Intel Xeon), summing to 70 min.", "r²SCAN+U single point, 11 runs (spin-polarised): from 23 s (18 atoms, 18 k-points, light settings) to 1.7 min (18 atoms, 18 k-points) on 16 vCPUs (Intel Xeon), summing to 8.2 min.", "r²SCAN+U search for the lowest filling of the orbitals, 3 runs (18 atoms, spin-polarised, light settings): from 54 s (3 k-points) to 9.0 min (4 k-points) on 4 vCPUs (Intel Xeon), summing to 18 min.", "r²SCAN+U relaxation, 5 runs (18 atoms, spin-polarised): from 2.6 min (48 k-points, 2 steps) to 12 min (18 k-points, 12 steps) on 16 vCPUs (Intel Xeon), summing to 30 min.", "r²SCAN+U single point with band energies, 3 runs (18 atoms, spin-polarised): from 51 s (8 k-points, bands at 14 k-points) to 2.9 min (48 k-points, bands at 42 k-points) on 16 vCPUs (Intel Xeon), summing to 5.8 min.", "r²SCAN+U+SOC single point with band energies (18 atoms, 8 k-points, bands at 14 k-points): 7.8 min on 16 vCPUs (Intel Xeon).", "r²SCAN+U+SOC single point with band energies (18 atoms, 8 k-points, with a search for the band edges over many further k-points): 36 min on 32 vCPUs (Intel Xeon).", "Together these used 39 vCPU-hours."]}}